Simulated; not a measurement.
{"formula": "Th3Sb4", "space_group": "I-43d", "property": "band gap", "method": {"name": "HSE06, without phonons or spin–orbit coupling, but for the values that name the coupling", "program": "dft", "known_error": "In our tests on 27 semiconductors to which it gave under 1 eV, HSE06 missed the measured gap by 0.2 eV on average."}, "notes": ["HSE06's band edges were sought on its k-mesh, at points where the ground state's bands lie at or near their edges, and where its own levels pointed to a narrower gap. So a place that symmetry doesn't fix is usually taken from those bands, and is only rough.", "The change that spin–orbit coupling makes to the gap is from HSE06 made self-consistent with it.", "The gap with the coupling is the one to compare with measurement.", "In our tests on 16 gaps under 4 eV, HSE06 with the coupling was 0.2 eV narrower than measured on average, and it can be 1 eV narrower in an ionic crystal.", "Coordinates of k are in the reciprocal axes of the conventional cell.", "The remaining notes are on the crystal's structure and ground state.", "The ground state's two gaps alone don't show whether spin–orbit coupling has inverted the bands."], "structure": {"cell": {"a": 9.423}, "sites": [["Th", "12a", 0.375, 0, 0.25], ["Sb", "16c", 0.0794, 0.0794, 0.0794]], "relaxed_in": "r²SCAN+rVV10", "starting_structure": "a measured one from the Crystallography Open Database"}, "values": {"band_gap_eV": 0.24, "gap_type": "indirect", "valence_top_at": "near k = (0.43, 0.02, 0)", "conduction_bottom_at": "Γ", "least_direct_gap_eV": 0.58, "least_direct_gap_at": "Γ", "band_gap_with_spin_orbit_eV": 0.07, "least_direct_gap_with_spin_orbit_eV": 0.5}, "ground_state": {"method": "r²SCAN+rVV10", "program": "dft", "energy_above_hull_meV_per_atom": 0, "band_gap_eV": 0.23, "band_gap_with_spin_orbit_eV": 0.09, "magnetic_order": "none"}, "notes_on_the_results": {"notes": ["At their nearest, the two edges' k-points lie 0.29 Å⁻¹ apart."]}, "run_times": {"this_property": ["HSE06 single point with band energies, 4 runs (14 atoms): from 58 s (3×3×3 k-mesh, bands at 2 k-points) to 93 s (32 k-points, bands at 2 k-points) on 16 vCPUs (AMD EPYC), summing to 4.7 min.", "HSE06+SOC single point with band energies, 3 runs (14 atoms, 3×3×3 k-mesh): from 10 min (bands at 2 k-points) to 41 min (bands at 19 k-points) on 16 vCPUs (AMD EPYC), summing to 90 min.", "HSE06+SOC single point with band energies, 2 runs (14 atoms, 3×3×3 k-mesh): 25 min (bands at 14 k-points) and 30 min (bands at 19 k-points) on 16 vCPUs (AMD EPYC).", "Together these used 40 vCPU-hours."]}}